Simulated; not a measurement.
{"formula": "BiN2F5", "space_group": "Immm", "property": "infrared spectrum", "method": {"name": "r²SCAN+rVV10, from the harmonic vibrations at Γ and the Born charges, with the response to a field in r²SCAN", "program": "dft", "known_error": "In our tests of r²SCAN on 200 measured infrared and Raman lines of 41 crystals, half of the frequencies were within 1.6% and nine in ten within 7%, soft ones worst, but no intensity was compared with a measurement."}, "notes": ["By symmetry, the optical modes are 3Ag + 2B1g + B2g + 3B3g, seen in Raman spectra alone; 4B1u + 4B2u + 3B3u, seen in infrared spectra alone; and Au, seen in neither.", "Only a few kinds of bond are examined in naming a mode's motion, so it may also stretch others.", "The lines are at their harmonic, transverse frequencies. Stability away from Γ wasn't calculated. Intensities are areas, averaged over directions and for a mole of the formula as it's written. A relative one has the largest as 100, and is null where symmetry forbids the line. Brackets give the direction of the field that is absorbed. Only the main shares of the kinetic energy are given.", "The values leave out spin–orbit coupling."], "caution": "The crystal's structure or ground state is in some doubt; see the notes after the results.", "values": {"infrared_active_lines": 11, "strongest_line_cm-1": 437, "its_intensity_km_per_mol": 424, "total_intensity_km_per_mol": 1029, "highest_polar_longitudinal_frequency_cm-1": 625, "lines": [{"frequency_cm-1": 50, "symmetry": "B3g", "relative_intensity": null, "raman_active": true, "kinetic_energy": "F 97%"}, {"frequency_cm-1": 75, "symmetry": "B3u (∥ a)", "relative_intensity": 6, "raman_active": false, "kinetic_energy": "N 79%, Bi 17%", "motion": "shifts N₂ groups"}, {"frequency_cm-1": 86, "symmetry": "B2u (∥ b)", "relative_intensity": 0, "raman_active": false, "kinetic_energy": "N 82%", "motion": "shifts N₂ groups"}, {"frequency_cm-1": 87, "symmetry": "B1g", "relative_intensity": null, "raman_active": true, "kinetic_energy": "N 73%, F 27%", "motion": "turns N₂ groups"}, {"frequency_cm-1": 89, "symmetry": "B1u (∥ c)", "relative_intensity": 0, "raman_active": false, "kinetic_energy": "N 85%", "motion": "shifts N₂ groups"}, {"frequency_cm-1": 92, "symmetry": "Au", "relative_intensity": null, "raman_active": false, "kinetic_energy": "F 100%"}, {"frequency_cm-1": 138, "symmetry": "B3g", "relative_intensity": null, "raman_active": true, "kinetic_energy": "N 97%", "motion": "turns N₂ groups"}, {"frequency_cm-1": 140, "symmetry": "B1u (∥ c)", "relative_intensity": 0, "raman_active": false, "kinetic_energy": "F 92%"}, {"frequency_cm-1": 143, "symmetry": "B3u (∥ a)", "relative_intensity": 42, "raman_active": false, "kinetic_energy": "F 71%, Bi 16%"}, {"frequency_cm-1": 153, "symmetry": "B2g", "relative_intensity": null, "raman_active": true, "kinetic_energy": "F 100%"}, {"frequency_cm-1": 161, "symmetry": "B2u (∥ b)", "relative_intensity": 0, "raman_active": false, "kinetic_energy": "F 94%"}, {"frequency_cm-1": 166, "symmetry": "B1g", "relative_intensity": null, "raman_active": true, "kinetic_energy": "F 73%, N 27%"}, {"frequency_cm-1": 200, "symmetry": "B2u (∥ b)", "relative_intensity": 14, "raman_active": false, "kinetic_energy": "F 83%"}, {"frequency_cm-1": 202, "symmetry": "B1u (∥ c)", "relative_intensity": 13, "raman_active": false, "kinetic_energy": "F 85%"}, {"frequency_cm-1": 229, "symmetry": "Ag", "relative_intensity": null, "raman_active": true, "kinetic_energy": "F 100%"}, {"frequency_cm-1": 437, "symmetry": "B3u (∥ a)", "relative_intensity": 100, "raman_active": false, "kinetic_energy": "F 97%", "motion": "stretches Bi–F"}, {"frequency_cm-1": 577, "symmetry": "B3g", "relative_intensity": null, "raman_active": true, "kinetic_energy": "F 100%", "motion": "stretches Bi–F"}, {"frequency_cm-1": 586, "symmetry": "Ag", "relative_intensity": null, "raman_active": true, "kinetic_energy": "F 100%", "motion": "stretches Bi–F"}, {"frequency_cm-1": 603, "symmetry": "B2u (∥ b)", "relative_intensity": 34, "raman_active": false, "kinetic_energy": "F 85%", "motion": "stretches Bi–F"}, {"frequency_cm-1": 605, "symmetry": "B1u (∥ c)", "relative_intensity": 33, "raman_active": false, "kinetic_energy": "F 85%", "motion": "stretches Bi–F"}, {"frequency_cm-1": 2414, "symmetry": "Ag", "relative_intensity": null, "raman_active": true, "kinetic_energy": "N 100%", "motion": "stretches N–N"}]}, "structure": {"cell": {"a": 4.274, "b": 7.269, "c": 8.795}, "sites": [["Bi", "2a", 0, 0, 0], ["N", "4h", 0, 0.0752, 0.5], ["F", "2b", 0, 0.5, 0.5], ["F", "8l", 0, 0.1897, 0.1587]], "relaxed_in": "r²SCAN+rVV10", "starting_structure": "a calculated one from the Alexandria database"}, "ground_state": {"method": "r²SCAN+rVV10", "program": "dft", "energy_above_hull_meV_per_atom": 62, "magnetic_order": "none"}, "notes_on_the_results": {"notes": ["The Born charges, as means over directions and each element's atoms, are 4.10 for Bi, 0.01 for N and −0.82 for F. A line's dipole needn't follow from the mean Born charges, since their principal values run from 3.41 to 5.18 for Bi and from −2.91 to −0.47 for F.", "The remaining notes are on the crystal's structure and ground state.", "The crystal's relaxation began in space group P-1 with 8 atoms in the primitive cell, and ended within 0.03 Å of the higher symmetry of space group Immm.", "Spin–orbit coupling narrows the gap in r²SCAN+rVV10 little, if at all. In our tests on such compounds of Pb, Bi or Po, that gap was typically 20 to 30% narrower than HSE06's, which may itself be too wide."]}, "run_times": {"this_property": ["r²SCAN+rVV10 finite-difference Γ-point phonons with their ground state (8 atoms, 72 k-points): 25 s on 16 vCPUs (Intel Xeon).", "r²SCAN DFPT permittivity and Born charges with their ground state (8 atoms, 72 k-points, further k-points of its own for the field's response): 9 s on 16 vCPUs (AMD EPYC).", "Together these used 9.1 vCPU-minutes."]}}